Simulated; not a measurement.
{"formula": "AgRuF5", "space_group": "C2/c", "property": "magnetic ground state among collinear orders", "method": {"name": "r²SCAN", "program": "dft", "known_error": "On insulators without a U in our tests, it told rightly whether a magnet has a net moment or is an antiferromagnet in 124 of 135, missed measured ordered moments by 0.4 μB on average, and gave an order to 9 of 22 that really have none. Its competing phases and elements may have used one too. Put on one zero, their energies agreed within 0.13 meV per atom in nine of ten, but about one magnetic run in fifty ended in another state."}, "notes": ["The moments are spins alone, and a site's is that within a sphere whose radius is about 0.4 of its atom's shortest bond. That holds only a third to three quarters of a 4d or 5d ion's spin.", "A label such as F2 counts that element's sites, in the structure's order."], "caution": "Some of these results are doubtful; see the notes after them.", "structure": {"cell": {"a": 9.015, "b": 6.755, "c": 7.583, "beta": 111.43}, "sites": [["Ag", "4e", 0, 0.4711, 0.25], ["Ru", "4a", 0, 0, 0], ["F", "4e", 0, 0.0874, 0.25], ["F", "8f", 0.0519, 0.2776, 0.9847], ["F", "8f", 0.2158, 0.0645, 0.6117]], "relaxed_in": "r²SCAN", "starting_structure": "a calculated one from the Alexandria database"}, "values": {"magnetic_order": "antiferromagnetic", "kind_of_order_is_decided_in_this_method": true, "net_moment_μB_per_formula_unit": 0.0, "site_moments_μB": {"Ru": [1.13, -1.13], "F2": [0.03, -0.03], "F3": [0.14, -0.14]}, "list_of_orders": [{"order": "the ground state's order (spins opposed in all of the Ru–Ru pairs at 3.80 Å and none at 5.61 Å)", "energy_meV_per_magnetic_atom": -13.9}, {"order": "spins opposed in all of the Ru–Ru pairs at 3.80 Å and half at 5.61 Å", "energy_meV_per_magnetic_atom": -13.8}, {"order": "spins opposed in all of the Ru–Ru pairs at 3.80 Å and all at 5.61 Å", "energy_meV_per_magnetic_atom": -13.7}, {"order": "spins opposed in half of the Ru–Ru pairs at 3.80 Å and none at 5.61 Å", "energy_meV_per_magnetic_atom": -6.7}, {"order": "parallel spins", "energy_meV_per_magnetic_atom": 0}]}, "ground_state": {"method": "r²SCAN", "program": "dft", "energy_above_hull_meV_per_atom": 15}, "notes_on_the_results": {"notes": ["By their coarse meshes of k-points, the list's energies can be several meV off.", "The crystal lies 15 meV per atom above another structure of this formula, one built by analogy with a form of AgGeF₅, in space group C2/c too but with its atoms arranged differently.", "Spins are opposed in all of the Ru–Ru pairs at 3.79 Å. The spins form alternating (001) layers, 3.5 Å apart. The pairs that F bridges at over 140° are Ru–F–Ru at 3.79 Å (145°), all opposed.", "This is the lowest state found from nine collinear starts. The list's distances and energies, per Ru, are from rougher runs with fewer k-points, on the structure relaxed from parallel spins. With the two compared states relaxed and with the full k-points, this state lies 14.6 meV per Ru below parallel spins. The list leaves out further states, from −6.6 up.", "Without a U, the gap in r²SCAN of a compound with moments on an open d shell can be several times too narrow.", "The ground state leaves out spin–orbit coupling, which is strong on Ru, and can change or remove the moments, and with them the order and any gap."]}}